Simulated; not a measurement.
{"formula": "ZnWN2", "space_group": "P6_3mc", "property": "surface energy and work function", "of": {"face": "(0 0 0 1)", "terminations": ["N, with W at 1.34 Å beneath it as cut", "Zn, with N at 1.88 Å beneath it as cut"]}, "method": {"name": "r²SCAN on a slab", "program": "dft", "known_error": "In our r²SCAN tests, work functions were 0.2 eV too low on average and up to 0.7 (37 faces of 16 crystals), and five elements' mean surface energies within 21% of measurement; compounds' are untested."}, "notes": ["The surface stress is rough: in our test on one face of a metal, it went from 0.8 to 1.9 N/m with the mesh and the thickness.", "The cut breaks 40.7 Zn–N (2.13 Å) and 13.6 Zn–W (2.63 Å) bonds per nm², for the two new faces together.", "The slab's two sides differ, so its energy and stress are their means, and any pair of numbers is in the order of the terminations.", "The slab is bare and stoichiometric. A learned potential (PET-OMat) chose its cut and starting positions, from which r²SCAN relaxed it, with its middle held. A reconstruction may have been missed, and no other thickness was tried.", "The values leave out spin–orbit coupling."], "caution": "The crystal's structure or ground state is in some doubt; see the notes after the results.", "structure": {"cell": {"a": 2.917, "c": 11.454}, "sites": [["Zn", "2b", "1/3", "2/3", 0], ["W", "2b", "1/3", "2/3", 0.23], ["N", "2b", "1/3", "2/3", 0.6132], ["N", "2b", "1/3", "2/3", 0.8362]], "relaxed_in": "r²SCAN", "starting_structure": "a guess, made by putting other elements into another crystal's structure, and relaxing or resizing it with learned potentials", "slab": {"atoms": 8, "thickness_A": 11.5, "surface_cell": {"a": 2.92, "b": 2.92, "gamma": 120.0}}}, "values": {"mean_surface_energy_J_per_m2": 1.99, "work_function_eV": [6.83, 4.81], "mean_tensile_surface_stress_averaged_over_directions_N_per_m": -0.3, "outer_atoms_move_out_from_slab_middle_A": [{"N": -0.22}, {"Zn": 0.07}]}, "ground_state": {"method": "r²SCAN", "program": "dft", "energy_above_hull_meV_per_atom": 12, "magnetic_order": "none"}, "notes_on_the_results": {"notes": ["The remaining notes are on the crystal's structure and ground state.", "The ground state's bands, in r²SCAN, touch or overlap only slightly, and that functional can close a real gap."]}, "run_times": {"this_property": ["The learned potential PET-OMat, first guess at the structure, which DFT may not use (8 atoms): 15 s on 4 vCPUs (AMD EPYC).", "The learned potential PET-OMat, screening and relaxations of candidate slabs, 3 runs (at most 112 atoms): from 68 s (1 face) to 4.9 min (14 faces) on 16 vCPUs, summing to 8.3 min.", "r²SCAN relaxation in a fixed cell (8 atoms, 169 k-points, cell with vacuum, 4 steps): 15 s on 4 vCPUs (AMD EPYC).", "r²SCAN relaxation in a fixed cell, 2 runs (40 atoms, 52 k-points, cell with vacuum): 96 s (6 steps) and 1.9 min (7 steps) on 16 vCPUs (AMD EPYC).", "r²SCAN single point, 4 runs (8 atoms): from 17 s (361 k-points, cell with vacuum) to 2.1 min (2,565 k-points) on 4 vCPUs (AMD EPYC), summing to 3.8 min.", "r²SCAN single point, 2 runs (40 atoms, 95 k-points, cell with vacuum): 82 s to 1.7 min each on 16 vCPUs (AMD EPYC).", "Together these used 4.2 vCPU-hours.", "These runs were for 3 cuts of its faces together."]}}